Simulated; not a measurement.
{"formula": "Lu5In3", "space_group": "P6_3/mcm", "property": "relaxed structure and ground state", "method": {"name": "vdW-DF-cx", "program": "VASP 6.6.1", "in_general": "The crystal is relaxed with density functional theory in VASP, a plane-wave PAW code, using vdW-DF-cx, a nonlocal van der Waals functional, with spin. DFT starts from a learned potential's guess (PET-MAD or PET-OMat) where that lies near the starting structure, and from the starting structure too where the guess goes far. A few collinear magnetic orders are tried wherever a moment survives, and the relaxation keeps the starting symmetry unless such an order lowers it. All this is at 0 K, for perfectly ordered crystals, without zero-point energy, spin–orbit coupling or a Hubbard U. VASP gives the energies, forces and stresses, and our own optimiser moves the atoms and the cell, with the stress corrected for the finite cutoff."}, "values": {"volume_Å3_per_atom": 26.0, "density_g_per_cm3": 9.73, "formation_energy_eV_per_atom": -0.356, "band_gap_eV": 0.0, "magnetic_order": "none"}, "structure": {"cell": {"a": 8.758, "c": 6.262}, "sites": [["Lu", "4d", "1/3", "2/3", 0], ["Lu", "6g", 0.2343, 0, 0.25], ["In", "6g", 0.5985, 0, 0.25]], "relaxed_in": "vdW-DF-cx", "starting_structure": "a calculated one from the Materials Project", "before_relaxation": {"space_group": "P6_3/mcm", "cell": {"a": 8.863, "c": 6.501}, "sites": [["Lu", "4d", "1/3", "2/3", 0], ["Lu", "6g", 0.2491, 0, 0.25], ["In", "6g", 0.6073, 0, 0.25]]}}, "notes_on_the_results": {"notes": ["Relaxed Lu₅In₃: space group P6_3/mcm, 16 atoms in the primitive cell, 26.00 Å³ per atom, 9.73 g/cm³", "Neighbours: Lu1 has 6 In at 3.10 Å and 8 Lu (2 at 3.13 and 6 at 3.78 Å). Lu2 has 5 In (2 at 3.06, 1 at 3.19 and 2 at 3.46 Å) and 10 Lu (2 at 3.55, 4 at 3.74 and 4 at 3.78 Å). In has 9 Lu at 3.06 to 3.46 Å and 2 In at 3.58 Å.", "Formation energy: −0.356 eV per atom, from hcp Lu (space group P6_3/mmc) and tetragonal In (space group I4/mmm).", "Magnetism: no moments. No lower state came from starting with parallel or opposed spins.", "Band gap (vdW-DF-cx): none, so it is a metal. The density of states at the Fermi level, averaged over about 0.1 eV, is 1.16 per eV per atom."]}, "run_times": {"this_calculation": ["VASP, vdW-DF-cx single point, 11 runs: from 1.7 min (16 atoms, 12 k-points, spin-polarised, light settings) to 25 min (32 atoms, 48 k-points, spin-polarised, light settings) on 32 vCPUs, summing to 72 min.", "The learned potential PET-OMat, finite-difference Hessian to precondition DFT's relaxation (16 atoms): 9 s on 4 vCPUs (AMD EPYC).", "VASP, vdW-DF-cx relaxation (16 atoms, 80 k-points, 4 steps): 10 min on 32 vCPUs (AMD EPYC).", "VASP, vdW-DF-cx single point with band energies (16 atoms, 175 k-points, bands at 47 k-points): 10 min on 32 vCPUs (Intel Xeon).", "Together these used 49 vCPU-hours."]}}